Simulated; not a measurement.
{"formula": "CsLiCrO4", "space_group": "P2_1/c", "property": "infrared spectrum", "method": {"name": "r²SCAN, from the harmonic vibrations at Γ and the Born charges", "program": "dft", "known_error": "In our tests of r²SCAN on 200 measured infrared and Raman lines of 41 crystals, half of the frequencies were within 1.6% and nine in ten within 7%, soft ones worst, but no intensity was compared with a measurement."}, "notes": ["By symmetry, the optical modes are 21Ag + 21Bg, seen in Raman spectra alone; and 20Au + 19Bu, seen in infrared spectra alone.", "Only a few kinds of bond are examined in naming a mode's motion, so it may also stretch others.", "The lines are at their harmonic, transverse frequencies. Stability away from Γ wasn't calculated. Intensities are areas, averaged over directions and for a mole of the formula as it's written. A relative one has the largest as 100, and is null where symmetry forbids the line. Brackets give the direction of the field that is absorbed. Only the main shares of the kinetic energy are given.", "The remaining notes are on the crystal's structure and ground state.", "In a chromate or an alkali metal's vanadate, the gap in r²SCAN can be too wide, as four were by 15 to 23% in our tests."], "caution": "Some of these results are doubtful; see the notes after them.", "values": {"infrared_active_lines": 39, "strongest_line_cm-1": 907, "its_intensity_km_per_mol": 708, "total_intensity_km_per_mol": 3292, "highest_polar_longitudinal_frequency_cm-1": 1008, "lines": [{"frequency_cm-1": 29, "symmetry": "Ag", "relative_intensity": null, "raman_active": true, "kinetic_energy": "Cs 58%, O 28%"}, {"frequency_cm-1": 37, "symmetry": "Au (∥ b)", "relative_intensity": 1, "raman_active": false, "kinetic_energy": "O 44%, Cs 35%, Cr 18%"}, {"frequency_cm-1": 43, "symmetry": "Bg", "relative_intensity": null, "raman_active": true, "kinetic_energy": "Cs 67%, O 30%"}, {"frequency_cm-1": 46, "symmetry": "Au (∥ b)", "relative_intensity": 0, "raman_active": false, "kinetic_energy": "Cs 98%"}, {"frequency_cm-1": 46, "symmetry": "Ag", "relative_intensity": null, "raman_active": true, "kinetic_energy": "Cs 87%"}, {"frequency_cm-1": 50, "symmetry": "Bg", "relative_intensity": null, "raman_active": true, "kinetic_energy": "Cs 72%, O 22%"}, {"frequency_cm-1": 54, "symmetry": "Bu (⊥ b)", "relative_intensity": 2, "raman_active": false, "kinetic_energy": "Cs 42%, O 38%, Cr 18%"}, {"frequency_cm-1": 55, "symmetry": "Ag", "relative_intensity": null, "raman_active": true, "kinetic_energy": "Cs 91%"}, {"frequency_cm-1": 57, "symmetry": "Au (∥ b)", "relative_intensity": 0, "raman_active": false, "kinetic_energy": "Cs 79%, O 17%"}, {"frequency_cm-1": 59, "symmetry": "Bg", "relative_intensity": null, "raman_active": true, "kinetic_energy": "Cs 87%"}, {"frequency_cm-1": 65, "symmetry": "Bg", "relative_intensity": null, "raman_active": true, "kinetic_energy": "O 45%, Cs 44%"}, {"frequency_cm-1": 66, "symmetry": "Bu (⊥ b)", "relative_intensity": 1, "raman_active": false, "kinetic_energy": "Cs 73%, O 21%"}, {"frequency_cm-1": 70, "symmetry": "Ag", "relative_intensity": null, "raman_active": true, "kinetic_energy": "Cs 42%, O 38%, Cr 18%"}, {"frequency_cm-1": 77, "symmetry": "Bu (⊥ b)", "relative_intensity": 4, "raman_active": false, "kinetic_energy": "Cs 47%, O 35%, Cr 17%"}, {"frequency_cm-1": 77, "symmetry": "Ag", "relative_intensity": null, "raman_active": true, "kinetic_energy": "O 50%, Cr 34%", "motion": "shifts CrO₄ groups"}, {"frequency_cm-1": 83, "symmetry": "Au (∥ b)", "relative_intensity": 2, "raman_active": false, "kinetic_energy": "O 51%, Cr 29%, Cs 19%", "motion": "shifts CrO₄ groups"}, {"frequency_cm-1": 83, "symmetry": "Bu (⊥ b)", "relative_intensity": 0, "raman_active": false, "kinetic_energy": "O 63%, Cr 27%", "motion": "shifts CrO₄ groups"}, {"frequency_cm-1": 95, "symmetry": "Ag", "relative_intensity": null, "raman_active": true, "kinetic_energy": "O 65%, Cr 29%", "motion": "shifts CrO₄ groups"}, {"frequency_cm-1": 95, "symmetry": "Bu (⊥ b)", "relative_intensity": 1, "raman_active": false, "kinetic_energy": "O 75%", "motion": "turns CrO₄ groups"}, {"frequency_cm-1": 97, "symmetry": "Bg", "relative_intensity": null, "raman_active": true, "kinetic_energy": "O 58%, Cr 23%, Cs 16%"}, {"frequency_cm-1": 103, "symmetry": "Bg", "relative_intensity": null, "raman_active": true, "kinetic_energy": "O 78%, Cr 17%", "motion": "turns CrO₄ groups"}, {"frequency_cm-1": 104, "symmetry": "Au (∥ b)", "relative_intensity": 1, "raman_active": false, "kinetic_energy": "O 78%", "motion": "turns CrO₄ groups"}, {"frequency_cm-1": 111, "symmetry": "Ag", "relative_intensity": null, "raman_active": true, "kinetic_energy": "O 91%", "motion": "turns CrO₄ groups"}, {"frequency_cm-1": 117, "symmetry": "Ag", "relative_intensity": null, "raman_active": true, "kinetic_energy": "O 79%", "motion": "turns CrO₄ groups"}, {"frequency_cm-1": 133, "symmetry": "Bg", "relative_intensity": null, "raman_active": true, "kinetic_energy": "O 61%, Cr 33%", "motion": "shifts CrO₄ groups"}, {"frequency_cm-1": 133, "symmetry": "Au (∥ b)", "relative_intensity": 0, "raman_active": false, "kinetic_energy": "O 88%", "motion": "turns CrO₄ groups"}, {"frequency_cm-1": 135, "symmetry": "Bu (⊥ b)", "relative_intensity": 0, "raman_active": false, "kinetic_energy": "O 89%", "motion": "turns CrO₄ groups"}, {"frequency_cm-1": 142, "symmetry": "Bg", "relative_intensity": null, "raman_active": true, "kinetic_energy": "O 80%", "motion": "turns CrO₄ groups"}, {"frequency_cm-1": 144, "symmetry": "Au (∥ b)", "relative_intensity": 0, "raman_active": false, "kinetic_energy": "O 59%, Cr 40%", "motion": "shifts CrO₄ groups"}, {"frequency_cm-1": 150, "symmetry": "Bu (⊥ b)", "relative_intensity": 0, "raman_active": false, "kinetic_energy": "O 85%", "motion": "turns CrO₄ groups"}, {"frequency_cm-1": 158, "symmetry": "Au (∥ b)", "relative_intensity": 0, "raman_active": false, "kinetic_energy": "O 90%", "motion": "turns CrO₄ groups"}, {"frequency_cm-1": 174, "symmetry": "Bg", "relative_intensity": null, "raman_active": true, "kinetic_energy": "O 64%, Cr 34%", "motion": "shifts CrO₄ groups"}, {"frequency_cm-1": 181, "symmetry": "Ag", "relative_intensity": null, "raman_active": true, "kinetic_energy": "O 83%", "motion": "turns CrO₄ groups"}, {"frequency_cm-1": 337, "symmetry": "Au (∥ b)", "relative_intensity": 0, "raman_active": false, "kinetic_energy": "O 81%, Li 19%", "motion": "bends CrO₄ groups"}, {"frequency_cm-1": 339, "symmetry": "Ag", "relative_intensity": null, "raman_active": true, "kinetic_energy": "O 70%, Li 29%", "motion": "bends CrO₄ groups"}, {"frequency_cm-1": 340, "symmetry": "Bg", "relative_intensity": null, "raman_active": true, "kinetic_energy": "O 76%, Li 22%", "motion": "bends CrO₄ groups"}, {"frequency_cm-1": 344, "symmetry": "Bu (⊥ b)", "relative_intensity": 5, "raman_active": false, "kinetic_energy": "O 88%", "motion": "bends CrO₄ groups"}, {"frequency_cm-1": 345, "symmetry": "Bg", "relative_intensity": null, "raman_active": true, "kinetic_energy": "Li 50%, O 44%"}, {"frequency_cm-1": 346, "symmetry": "Au (∥ b)", "relative_intensity": 4, "raman_active": false, "kinetic_energy": "O 82%, Li 16%", "motion": "bends CrO₄ groups"}, {"frequency_cm-1": 350, "symmetry": "Ag", "relative_intensity": null, "raman_active": true, "kinetic_energy": "O 76%, Li 23%", "motion": "bends CrO₄ groups"}, {"frequency_cm-1": 354, "symmetry": "Bu (⊥ b)", "relative_intensity": 7, "raman_active": false, "kinetic_energy": "O 79%, Li 20%", "motion": "bends CrO₄ groups"}, {"frequency_cm-1": 361, "symmetry": "Bg", "relative_intensity": null, "raman_active": true, "kinetic_energy": "O 85%", "motion": "bends CrO₄ groups"}, {"frequency_cm-1": 362, "symmetry": "Ag", "relative_intensity": null, "raman_active": true, "kinetic_energy": "O 61%, Li 32%", "motion": "bends CrO₄ groups"}, {"frequency_cm-1": 366, "symmetry": "Au (∥ b)", "relative_intensity": 3, "raman_active": false, "kinetic_energy": "O 59%, Li 27%", "motion": "bends CrO₄ groups"}, {"frequency_cm-1": 379, "symmetry": "Au (∥ b)", "relative_intensity": 2, "raman_active": false, "kinetic_energy": "O 74%, Cr 17%", "motion": "bends CrO₄ groups"}, {"frequency_cm-1": 385, "symmetry": "Bu (⊥ b)", "relative_intensity": 8, "raman_active": false, "kinetic_energy": "O 62%, Cr 21%, Li 16%", "motion": "bends CrO₄ groups"}, {"frequency_cm-1": 385, "symmetry": "Bg", "relative_intensity": null, "raman_active": true, "kinetic_energy": "O 72%, Cr 15%", "motion": "bends CrO₄ groups"}, {"frequency_cm-1": 391, "symmetry": "Bg", "relative_intensity": null, "raman_active": true, "kinetic_energy": "O 67%, Li 18%, Cr 15%", "motion": "bends CrO₄ groups"}, {"frequency_cm-1": 393, "symmetry": "Ag", "relative_intensity": null, "raman_active": true, "kinetic_energy": "O 73%, Cr 20%", "motion": "bends CrO₄ groups"}, {"frequency_cm-1": 395, "symmetry": "Bu (⊥ b)", "relative_intensity": 11, "raman_active": false, "kinetic_energy": "O 54%, Li 31%", "motion": "bends CrO₄ groups"}, {"frequency_cm-1": 400, "symmetry": "Ag", "relative_intensity": null, "raman_active": true, "kinetic_energy": "O 64%, Li 19%, Cr 17%", "motion": "bends CrO₄ groups"}, {"frequency_cm-1": 407, "symmetry": "Au (∥ b)", "relative_intensity": 11, "raman_active": false, "kinetic_energy": "Li 54%, O 28%, Cr 18%"}, {"frequency_cm-1": 416, "symmetry": "Bu (⊥ b)", "relative_intensity": 1, "raman_active": false, "kinetic_energy": "O 66%, Cr 18%, Li 16%", "motion": "bends CrO₄ groups"}, {"frequency_cm-1": 428, "symmetry": "Bu (⊥ b)", "relative_intensity": 0, "raman_active": false, "kinetic_energy": "Li 57%, O 29%"}, {"frequency_cm-1": 430, "symmetry": "Au (∥ b)", "relative_intensity": 16, "raman_active": false, "kinetic_energy": "O 63%, Li 25%", "motion": "bends CrO₄ groups"}, {"frequency_cm-1": 441, "symmetry": "Ag", "relative_intensity": null, "raman_active": true, "kinetic_energy": "Li 52%, O 36%"}, {"frequency_cm-1": 452, "symmetry": "Bg", "relative_intensity": null, "raman_active": true, "kinetic_energy": "O 46%, Li 44%"}, {"frequency_cm-1": 454, "symmetry": "Bu (⊥ b)", "relative_intensity": 29, "raman_active": false, "kinetic_energy": "Li 64%, O 33%"}, {"frequency_cm-1": 456, "symmetry": "Ag", "relative_intensity": null, "raman_active": true, "kinetic_energy": "Li 58%, O 37%"}, {"frequency_cm-1": 467, "symmetry": "Bg", "relative_intensity": null, "raman_active": true, "kinetic_energy": "Li 63%, O 33%"}, {"frequency_cm-1": 469, "symmetry": "Bu (⊥ b)", "relative_intensity": 32, "raman_active": false, "kinetic_energy": "Li 65%, O 31%"}, {"frequency_cm-1": 469, "symmetry": "Au (∥ b)", "relative_intensity": 0, "raman_active": false, "kinetic_energy": "Li 62%, O 35%"}, {"frequency_cm-1": 469, "symmetry": "Ag", "relative_intensity": null, "raman_active": true, "kinetic_energy": "Li 64%, O 32%"}, {"frequency_cm-1": 480, "symmetry": "Au (∥ b)", "relative_intensity": 0, "raman_active": false, "kinetic_energy": "Li 70%, O 26%"}, {"frequency_cm-1": 480, "symmetry": "Bg", "relative_intensity": null, "raman_active": true, "kinetic_energy": "Li 68%, O 26%"}, {"frequency_cm-1": 907, "symmetry": "Bu (⊥ b)", "relative_intensity": 100, "raman_active": false, "kinetic_energy": "O 66%, Cr 34%", "motion": "stretches Cr–O antisymmetrically"}, {"frequency_cm-1": 909, "symmetry": "Ag", "relative_intensity": null, "raman_active": true, "kinetic_energy": "O 66%, Cr 34%", "motion": "stretches Cr–O antisymmetrically"}, {"frequency_cm-1": 913, "symmetry": "Au (∥ b)", "relative_intensity": 28, "raman_active": false, "kinetic_energy": "O 80%, Cr 19%", "motion": "stretches Cr–O"}, {"frequency_cm-1": 913, "symmetry": "Bu (⊥ b)", "relative_intensity": 81, "raman_active": false, "kinetic_energy": "O 73%, Cr 27%", "motion": "stretches Cr–O antisymmetrically"}, {"frequency_cm-1": 914, "symmetry": "Bg", "relative_intensity": null, "raman_active": true, "kinetic_energy": "O 68%, Cr 32%", "motion": "stretches Cr–O antisymmetrically"}, {"frequency_cm-1": 914, "symmetry": "Ag", "relative_intensity": null, "raman_active": true, "kinetic_energy": "O 78%, Cr 22%", "motion": "stretches Cr–O"}, {"frequency_cm-1": 918, "symmetry": "Au (∥ b)", "relative_intensity": 21, "raman_active": false, "kinetic_energy": "O 69%, Cr 31%", "motion": "stretches Cr–O antisymmetrically"}, {"frequency_cm-1": 923, "symmetry": "Ag", "relative_intensity": null, "raman_active": true, "kinetic_energy": "O 82%, Cr 18%", "motion": "stretches Cr–O"}, {"frequency_cm-1": 925, "symmetry": "Bg", "relative_intensity": null, "raman_active": true, "kinetic_energy": "O 93%", "motion": "stretches Cr–O"}, {"frequency_cm-1": 926, "symmetry": "Bu (⊥ b)", "relative_intensity": 31, "raman_active": false, "kinetic_energy": "O 89%", "motion": "stretches Cr–O"}, {"frequency_cm-1": 942, "symmetry": "Au (∥ b)", "relative_intensity": 42, "raman_active": false, "kinetic_energy": "O 80%, Cr 19%", "motion": "stretches Cr–O"}, {"frequency_cm-1": 951, "symmetry": "Bg", "relative_intensity": null, "raman_active": true, "kinetic_energy": "O 70%, Cr 30%", "motion": "stretches Cr–O antisymmetrically"}, {"frequency_cm-1": 952, "symmetry": "Ag", "relative_intensity": null, "raman_active": true, "kinetic_energy": "O 73%, Cr 27%", "motion": "stretches Cr–O antisymmetrically"}, {"frequency_cm-1": 978, "symmetry": "Bu (⊥ b)", "relative_intensity": 0, "raman_active": false, "kinetic_energy": "O 72%, Cr 28%", "motion": "stretches Cr–O antisymmetrically"}, {"frequency_cm-1": 983, "symmetry": "Bg", "relative_intensity": null, "raman_active": true, "kinetic_energy": "O 69%, Cr 31%", "motion": "stretches Cr–O antisymmetrically"}, {"frequency_cm-1": 985, "symmetry": "Au (∥ b)", "relative_intensity": 14, "raman_active": false, "kinetic_energy": "O 70%, Cr 30%", "motion": "stretches Cr–O antisymmetrically"}]}, "structure": {"cell": {"a": 5.593, "b": 9.068, "c": 11.186, "beta": 120.21}, "sites": [["Cs", "4e", 0.0466, -0.0015, 0.274], ["Li", "4e", 0.3518, 0.1865, 0.0909], ["Cr", "4e", 0.3153, 0.7062, 0.5722], ["O", "4e", 0.0058, 0.7438, 0.949], ["O", "4e", 0.3334, 0.5264, 0.5793], ["O", "4e", 0.3699, 0.7293, 0.221], ["O", "4e", 0.4531, 0.2286, 0.4632]], "relaxed_in": "r²SCAN", "starting_structure": "a calculated one from the Materials Project"}, "ground_state": {"method": "r²SCAN", "program": "dft", "energy_above_hull_meV_per_atom": 0, "magnetic_order": "none"}, "notes_on_the_results": {"notes": ["The second strongest line, at 913 cm⁻¹, is 81% as strong as the strongest, so a small error could make them change places.", "The Born charges, as means over directions and each element's atoms, are 1.35 for Cs, 1.29 for Li, 2.87 for Cr and −1.38 for O. A line's dipole needn't follow from the mean Born charges, since their principal values run from −2.93 to −0.61 for O."]}, "run_times": {"this_property": ["r²SCAN DFPT Γ-point phonons, permittivity and Born charges with their ground state (28 atoms, 24 k-points, further k-points of its own for the field's response): 2.1 min on 16 vCPUs (Intel Xeon)."]}}